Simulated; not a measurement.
{"formula": "ZnCoPdO4", "space_group": "Imma", "property": "a calculation that gave no result", "of": {"calculation": "a slab", "settings": {"faces": 3, "most_electrons": 3000, "hybrid_electrons": 1200, "states": true, "thickness": 12, "hybrid": true}, "face": "(1 1 0)", "cut": "2 of 2"}, "method": {"name": "a slab, for the crystal as relaxed in r²SCAN", "program": "dft"}, "notes": ["The remaining notes are on the crystal's structure and ground state.", "r²SCAN can choose the wrong magnetic order, or give one to a crystal that really has none."], "caution": "Some of these results are doubtful; see the notes after them.", "structure": {"cell": {"a": 5.749, "b": 5.835, "c": 8.75}, "sites": [["Zn", "4e", 0, 0.25, 0.6185], ["Co", "4c", 0.25, 0.25, 0.25], ["Pd", "4a", 0, 0, 0], ["O", "8h", 0, 0.0302, 0.2563], ["O", "8i", 0.2384, 0.25, 0.0323]], "relaxed_in": "r²SCAN", "starting_structure": "a calculated one from the Alexandria database"}, "ground_state": {"method": "r²SCAN", "program": "dft", "energy_above_hull_meV_per_atom": 101, "magnetic_order": "antiferromagnetic"}, "notes_on_the_results": {"notes": ["Those differ slightly, which adds to the error of any difference between the runs, and can by itself fail a check.", "The slab of (1 1 0) gave no values. A run needed more time or memory than it was given.", "The remaining notes are on the crystal's structure and ground state.", "Without a U, the gap in r²SCAN of a compound with moments on an open d shell can be several times too narrow."]}, "run_times": {"this_calculation": ["The learned potential PET-OMat, first guess at the structure, which DFT may not use (28 atoms): 9 s on 4 vCPUs (AMD EPYC).", "The learned potential PET-OMat, screening and relaxations of candidate slabs, 4 runs: from 2.6 min (at most 96 atoms, 1 face) to 9.2 min (at most 197 atoms, 6 faces) on 16 vCPUs (AMD EPYC), summing to 20 min.", "r²SCAN single point, 22 runs (spin-polarised): from 20 s (28 atoms, 105 k-points) to 24 min (140 atoms, 15 k-points, cell with vacuum) on 16 vCPUs (AMD EPYC), summing to 2.8 h.", "r²SCAN single point, 5 runs (140 atoms, spin-polarised, cell with vacuum): from 16 min (60 k-points) to 54 min (49 k-points) on 32 vCPUs, summing to 2.3 h.", "r²SCAN relaxation in a fixed cell, with its SCF unconverged, 2 runs (84 atoms, 9 k-points, spin-polarised, cell with vacuum): 20 to 26 min each on 16 vCPUs (AMD EPYC).", "r²SCAN relaxation in a fixed cell (84 atoms, 9 k-points, spin-polarised, cell with vacuum, 13 steps): 3.5 h on 32 vCPUs (AMD EPYC).", "r²SCAN relaxation in a fixed cell (84 atoms, 12 k-points, spin-polarised, cell with vacuum, 6 steps): 58 min on 16 vCPUs (AMD EPYC).", "r²SCAN relaxation in a fixed cell, 9 runs (spin-polarised, cell with vacuum): from 3.5 min (84 atoms, 12 k-points, 6 steps) to 18 min (140 atoms, 9 k-points, 11 steps) on 16 vCPUs (AMD EPYC), summing to 78 min.", "r²SCAN relaxation in a fixed cell, 2 runs (140 atoms, 28 k-points, spin-polarised, cell with vacuum): 12 min (6 steps) and 28 min (12 steps) on 32 vCPUs (AMD EPYC).", "r²SCAN single point with band energies, 3 runs (spin-polarised): from 16 s (28 atoms, 64 k-points, bands at 1 k-point) to 22 min (140 atoms, 16 k-points, bands at 20 k-points, cell with vacuum) on 16 vCPUs (AMD EPYC), summing to 36 min.", "r²SCAN single point with band energies (28 atoms, 24 k-points, bands at 1 k-point, spin-polarised): 17 s on 4 vCPUs (AMD EPYC).", "HSE06 single point with band energies (28 atoms, 24 k-points, bands at 3 k-points, spin-polarised): 55 s on 16 vCPUs (AMD EPYC).", "HSE06 single point, 2 runs (84 atoms, spin-polarised, cell with vacuum): 14 min (4 k-points) and 20 min (6 k-points) on 16 vCPUs (AMD EPYC).", "HSE06 single point, 3 runs (84 atoms, 8 k-points, spin-polarised, cell with vacuum): 16 to 24 min each on 32 vCPUs (AMD EPYC), summing to 62 min.", "r²SCAN relaxation in a fixed cell, unfinished (84 atoms, 9 k-points, spin-polarised, cell with vacuum): 5.0 h on 32 vCPUs (AMD EPYC).", "Together these used 521 vCPU-hours."]}}